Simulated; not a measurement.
{"formula": "SrWN3", "space_group": "P1", "property": "second-order optical susceptibility", "method": {"name": "r²SCAN perturbation theory to third order, for the electrons at low frequency with the ions held", "program": "Our DFT code, with our own scripts for the figures over directions", "known_error": "In our tests on CdTe, ZnGeP₂, GaAs and ZnO, whose gaps in r²SCAN are under 1.5 eV, the largest entries were 1.2, 1.2, 1.35 and 3.2 times those measured with infrared light (ZnO's by Zu et al., arXiv:2304.14532), and a smaller entry was far rougher."}, "notes": ["The response has local fields but no excitons, and keeps r²SCAN's own gap, which is about 1.4 eV on its k-mesh, though a mesh can miss the band edges.", "d is half of χ⁽²⁾, in Voigt's notation with x along a and y in the plane of a and b. Symmetry, and Kleinman's at low frequency, gives the entries that aren't listed, and all change sign in the inverted crystal.", "A powder's d is Kurtz and Perry's root mean square over orientations, which ignores phase matching. The largest d is a size, without its sign.", "The values leave out spin–orbit coupling.", "The remaining notes are on the crystal's structure and ground state.", "The gap in r²SCAN is typically 20 to 30% too narrow, by our tests."], "structure": {"cell": {"a": 3.666, "b": 6.343, "c": 6.63, "alpha": 110.07, "beta": 96.37, "gamma": 91.06}, "sites": [["Sr", "1a", 0, 0, 0], ["Sr", "1a", 0.063, 0.531, 0.4702], ["W", "1a", 0.4754, 0.5088, 0.9824], ["W", "1a", 0.5509, 0.0313, 0.477], ["N", "1a", 0.068, 0.101, 0.4238], ["N", "1a", 0.5142, 0.3341, 0.1436], ["N", "1a", 0.5217, 0.8064, 0.1672], ["N", "1a", 0.5648, 0.8615, 0.6422], ["N", "1a", 0.6461, 0.3712, 0.6832], ["N", "1a", 0.9494, 0.4867, 0.8472]], "relaxed_in": "r²SCAN", "starting_structure": "a calculated one from the Materials Project"}, "values": {"powder_d_pm_per_V": 52.3, "largest_d_with_pump_and_harmonic_polarised_alike_pm_per_V": 114, "light_polarised_for_that_d": "at θ = 39° from z and φ = 15° from x", "d_pm_per_V": {"d13": -44.2, "d33": -43.7, "d31": -42.5, "d14": -24.2, "d32": 23.8, "d12": -15.3, "d22": 12.9, "d11": 9.18, "d16": 6.73, "d23": -2.72}, "refractive_indices_for_light_polarised": {"at θ = 55° from z and φ = −96° from x": 2.338, "at θ = 49° from z and φ = 136° from x": 2.785, "at θ = 60° from z and φ = 17° from x": 2.909}, "miller_ratio_pm_per_V": 0.217}, "ground_state": {"method": "r²SCAN", "program": "our DFT code", "energy_above_hull_meV_per_atom": 51, "magnetic_order": "none"}, "notes_on_the_results": {"notes": ["Miller's ratio is the powder's d over the cube of the mean linear susceptibility. The run bounds its own numerical error at 0.28 pm/V in an entry of d.", "The remaining notes are on the crystal's structure and ground state.", "An estimate puts this formula's other structure higher. It rests on a stored DFT result in VASP's r²SCAN+rVV10, shifted by a fit to the scale of our DFT code's r²SCAN. Only the shift depends on a structure that a learned potential relaxed."]}, "run_times": {"this_property": ["Our DFT code, r²SCAN DFPT Raman tensors and χ⁽²⁾ with their ground state (10 atoms, 112 k-points, further k-points of its own for the field's response): 1.9 min on 16 vCPUs (AMD EPYC)."]}}